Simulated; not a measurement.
{"formula": "C10H14Cd2Cl4CuN4O8", "space_group": "P-1", "property": "one free layer's structure and bands, and the energy to peel it off the crystal", "method": {"name": "r²SCAN+rVV10, with HSE06 for the gap that is marked so", "program": "dft", "known_error": "Layers with moments or a Hubbard U are all but untested against measurement, and in our tests of r²SCAN+rVV10 on others its exfoliation energies lay within the wide scatter of measurements for three crystals and 35% under the one measurement for a fourth, the gaps of 11 monolayers were on average a fifth narrower than tunnelling spectra give on a substrate (which itself narrows them), and the ionisation energies of three dichalcogenides were within 0.15 eV of the usual values on a substrate, so that with the narrow gaps their affinities came out 0.4 to 0.6 eV too large, while wide-gap BN's ionisation energy was 1.5 eV too small. Those tests were all without HSE06."}, "notes": ["Energies are for each Å² that the layer has in the crystal.", "The layers touch through hydrogen atoms and may be held by hydrogen bonds, which hold none of the crystals in our tests.", "Here k is in the reciprocal vectors of the layer's cell.", "The layer's values leave out spin–orbit coupling.", "The free layer keeps the order of spins that it has within the crystal, and no other was tried.", "The shortest contact between the crystal's layers is O–H.", "The layer was relaxed with about 14 Å of vacuum between its images, keeping its symmetry, and wasn't tested for distortions or unstable vibrations.", "The space group and the ground state are the bulk crystal's, as are the sizes of the errors in the later notes, though their warnings about the method hold for the layer too.", "The remaining notes are on the crystal's structure and ground state.", "r²SCAN binds monovalent Cu in oxides too weakly against divalent Cu and the metal, by about 0.1 eV for each Cu atom in our test against measurement. So it makes Cu₂O unstable against CuO and Cu, though the real one is stable.", "Without a U, the gap in r²SCAN+rVV10 of a compound with moments on an open d shell can be several times too narrow.", "r²SCAN+rVV10 can choose the wrong magnetic order, or give one to a crystal that really has none."], "caution": "Some of these results are doubtful; see the notes after them.", "structure": {"free_layer": {"layer_group_in_its_standard_setting": "p-1", "cell": {"a": 6.699, "b": 13.38, "gamma": 112.26}, "columns": ["element", "x", "y", "height_Å", "moment_within_its_sphere_μB"], "atoms": [["Cu", 0.0, 0.0, 0.0, 0.67], ["Cd", 0.7218, 0.4552, -0.578, 0.0], ["Cd", 0.2782, 0.5448, 0.578, 0.0], ["C", 0.1515, 0.1589, -1.903, 0.0], ["C", 0.9055, 0.263, -1.49, 0.0], ["C", 0.9632, 0.1753, -1.247, 0.0], ["C", 0.2934, 0.8828, -0.412, 0.0], ["C", 0.3451, 0.7933, -0.184, 0.0], ["C", 0.6549, 0.2067, 0.184, 0.0], ["C", 0.7066, 0.1172, 0.412, 0.0], ["C", 0.0368, 0.8247, 1.247, 0.0], ["C", 0.0945, 0.737, 1.49, 0.0], ["C", 0.8485, 0.8411, 1.903, 0.0], ["O", 0.2518, 0.2199, -2.803, 0.01], ["O", 0.5592, 0.4203, -2.668, 0.0], ["O", 0.798, 0.8723, -1.832, 0.0], ["O", 0.1922, 0.0795, -1.427, 0.06], ["O", 0.8078, 0.9204, 1.427, 0.06], ["O", 0.202, 0.1277, 1.832, 0.0], ["O", 0.4408, 0.5797, 2.668, 0.0], ["O", 0.7482, 0.7801, 2.803, 0.01], ["N", 0.7538, 0.2789, -0.761, 0.0], ["N", 0.8619, 0.1034, -0.302, 0.05], ["N", 0.1381, 0.8966, 0.302, 0.05], ["N", 0.2462, 0.721, 0.761, 0.0], ["H", 0.6603, 0.428, -3.382, 0.0], ["H", 0.4459, 0.3479, -2.759, 0.0], ["H", 0.8921, 0.8925, -2.597, 0.0], ["H", 0.9901, 0.323, -2.233, 0.0], ["H", 0.7765, 0.7976, -1.646, 0.0], ["H", 0.3709, 0.942, -1.178, 0.0], ["H", 0.4647, 0.7785, -0.788, 0.0], ["H", 0.5353, 0.2215, 0.788, 0.0], ["H", 0.6291, 0.058, 1.178, 0.0], ["H", 0.2235, 0.2024, 1.646, 0.0], ["H", 0.0099, 0.677, 2.233, 0.0], ["H", 0.1079, 0.1075, 2.597, 0.0], ["H", 0.5541, 0.6521, 2.759, 0.0], ["H", 0.3397, 0.572, 3.382, 0.0], ["Cl", 0.0915, 0.5379, -1.734, 0.0], ["Cl", 0.6634, 0.6387, -0.45, 0.0], ["Cl", 0.3366, 0.3613, 0.45, 0.0], ["Cl", 0.9085, 0.4621, 1.734, 0.0]], "relaxed_in": "r²SCAN+rVV10"}, "bulk_crystal": {"cell": {"a": 6.649, "b": 7.975, "c": 10.29, "alpha": 75.96, "beta": 74.68, "gamma": 86.93}, "sites": [["Cu", "1a", 0, 0, 0], ["Cd", "2i", 0.2884, 0.4933, 0.4123], ["C", "2i", 0.0021, 0.7403, 0.8653], ["C", "2i", 0.0467, 0.3581, 0.2165], ["C", "2i", 0.1613, 0.6894, 0.9468], ["C", "2i", 0.2539, 0.0673, 0.1816], ["C", "2i", 0.3035, 0.1675, 0.262], ["O", "2i", 0.1696, 0.7859, 0.0283], ["O", "2i", 0.2666, 0.5586, 0.9369], ["O", "2i", 0.2918, 0.093, 0.8072], ["O", "2i", 0.4539, 0.6491, 0.1811], ["N", "2i", 0.1023, 0.1153, 0.1182], ["N", "2i", 0.2001, 0.3122, 0.2787], ["H", "2i", 0.0365, 0.5242, 0.7699], ["H", "2i", 0.2316, 0.1464, 0.7308], ["H", "2i", 0.3358, 0.9498, 0.1678], ["H", "2i", 0.3777, 0.1855, 0.8126], ["H", "2i", 0.351, 0.6872, 0.1268], ["H", "2i", 0.4282, 0.1305, 0.3128], ["H", "2i", 0.4514, 0.4294, 0.8656], ["Cl", "2i", 0.017, 0.2969, 0.6191], ["Cl", "2i", 0.4034, 0.6982, 0.5436]], "relaxed_in": "r²SCAN+rVV10", "starting_structure": "a measured one from the Crystallography Open Database"}}, "values": {"exfoliation_energy_meV_per_Å2": null, "layer_band_gap_eV": null, "layer_spacing_in_the_crystal_Å": 5.44, "shortest_contact_between_layers_Å": 1.8}, "ground_state": {"method": "r²SCAN+rVV10", "program": "dft", "energy_above_hull_meV_per_atom": 169, "magnetic_order": "ferromagnetic", "kind_of_order_is_decided_in_this_method": false}, "notes_on_the_results": {"notes": ["The state of the free layer is in doubt, since its cell was still changing at our limit on its steps. So the relaxed layer's figures are unreliable, and none is given as a value. Its structure is given as its runs left it.", "The layer changes its shape when it's freed, with atoms moving by up to 2.1 Å.", "In the search for a better stacking of the layers, at least one stacking formed or broke a bond as its atoms relaxed, and is counted as it was before that.", "The edges of the layer's gap belong to opposite spins.", "Where the edges lie is less sure than the gap, since other valleys may come close.", "In HSE06, by the DFT code, at the same positions and without spin–orbit coupling, the layer's gap is 3.68 eV. The crystal's gap in HSE06 is 3.85 eV.", "The remaining notes are on the crystal's structure and ground state.", "The magnetic order is undecided, since the lowest states are too close to rank with confidence."]}, "run_times": {"this_property": ["r²SCAN+rVV10 single point, 22 runs (43 atoms, spin-polarised): from 18 s (40 k-points) to 38 s (8 k-points, cell with vacuum) on 16 vCPUs (AMD EPYC), summing to 9.2 min.", "r²SCAN+rVV10 relaxation in a fixed cell, 17 runs (43 atoms, spin-polarised): from 56 s (8 k-points, cell with vacuum, 6 steps) to 2.5 min (8 k-points, cell with vacuum, 16 steps) on 16 vCPUs (AMD EPYC), summing to 23 min.", "r²SCAN+rVV10 single point with band energies, 2 runs (43 atoms, 8 k-points, spin-polarised, cell with vacuum): 93 s (bands at 44 k-points) and 2.2 min (bands at 91 k-points) on 16 vCPUs (AMD EPYC).", "HSE06 single point with band energies, 2 runs (43 atoms, bands at 3 k-points, spin-polarised): 55 s (18 k-points) and 1.8 min (4 k-points, cell with vacuum) on 32 vCPUs.", "Together these used 11 vCPU-hours."]}}